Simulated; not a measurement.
{"formula": "Na4In3AlS8", "space_group": "R-3m", "property": "orbital make-up of the electronic states", "method": {"name": "r²SCAN, with Löwdin's projections of the states", "program": "our DFT code", "known_error": "In our tests on 61 crystals, our DFT code and VASP agreed within 0.05 eV on a centre and 1 point on a share nine times in ten, but another choice of orbitals often changes a share by 10 to 60% of itself, and typically moves a centre by 0.1 eV, or by 0.3 for an early metal's d and 0.7 for a metal's p."}, "notes": ["Our DFT code projects the states on free atoms' orbitals, made orthogonal by Löwdin's method, and our own script averages over energy, so counts and shares are approximate.", "A shell's centre is the mean energy of the middle 80% of its filled states, over all its element's atoms, and its marks are the means around their 10% and 90% points. Its count includes its share of the bonds, so a formally empty shell has one too.", "Energies are from the valence-band top, and states are counted down to −17 eV. A shell may have gaps between its marks, so its centre is a mean and needn't be a level. Weight in a distant band can pull a mark far out, and the centre too.", "The shares of the highest filled and the lowest empty state are means over any states that are degenerate with them. Those within 0.3 eV can differ, since a flatter band nearby can outweigh that state.", "The rest of the states lies in shells that aren't named, such as most elements' outer s, or in no orbital, as between the atoms. Most metals' empty p shells aren't projected on, so their neighbours' counts and shares take in part of that weight.", "These states are calculated without spin–orbit coupling, which would split In 5p.", "The remaining notes are on the crystal's structure and ground state.", "The gap in r²SCAN is typically 20 to 30% too narrow, by our tests."], "structure": {"cell": {"a": 7.523, "c": 19.838}, "sites": [["Na", "3a", 0, 0, 0], ["Na", "9e", 0.5, 0, 0], ["In", "9d", 0.5, 0, 0.5], ["Al", "3b", 0, 0, 0.5], ["S", "6c", 0, 0, 0.2403], ["S", "18h", 0.1583, 0.8417, 0.5711]], "relaxed_in": "r²SCAN", "starting_structure": "a calculated one from the Alexandria database"}, "values": {"filled_shells": {"In 5s": {"electrons_per_atom": 0.9, "centre_eV": -5.61, "lower_mark_eV": -12.4, "upper_mark_eV": -3.7}, "In 5p": {"electrons_per_atom": 1.6, "centre_eV": null, "lower_mark_eV": null, "upper_mark_eV": -1.4}, "Al 3p": {"electrons_per_atom": 1.6, "centre_eV": null, "lower_mark_eV": null, "upper_mark_eV": -1.7}, "S 3p": {"electrons_per_atom": 4.9, "centre_eV": -1.79, "lower_mark_eV": -4.4, "upper_mark_eV": -0.3}}, "shares_within_0.3_eV_of_the_valence_band_top_percent": {"S 3p": 97, "In 5p": 1, "the rest": 2}, "shares_within_0.3_eV_of_the_conduction_band_bottom_percent": {"In 5s": 49, "S 3p": 28, "the rest": 23}, "shares_of_the_highest_filled_state_percent": {"S 3p": 98, "the rest": 2}, "shares_of_the_lowest_empty_state_percent": {"In 5s": 50, "S 3p": 25, "the rest": 25}}, "ground_state": {"method": "r²SCAN", "program": "our DFT code", "energy_above_hull_meV_per_atom": 26, "magnetic_order": "none"}, "notes_on_the_results": {"notes": ["Part of In 5p lies far down, among the s bands, which pull its lower mark down to −12.3 eV, and can pull its centre too, which comes out at −5.72 eV, so neither is given as a value.", "Part of Al 3p lies far down, among the s bands, which pull its lower mark down to −12.2 eV, and can pull its centre too, which comes out at −6.00 eV, so neither is given as a value."]}, "run_times": {"this_property": ["Our DFT code, r²SCAN single point with density of states (16 atoms, 4×4×4 k-mesh, 9×9×9 k-mesh for the density of states): 21 s on 16 vCPUs (Intel Xeon)."]}}